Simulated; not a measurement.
{"formula": "OsAl2", "space_group": "I4/mmm", "property": "relaxed structure and ground state", "method": {"name": "rev-vdW-DF2", "program": "VASP 6.6.1", "in_general": "The crystal is relaxed with density functional theory in VASP, a plane-wave PAW code, using rev-vdW-DF2, a nonlocal van der Waals functional, with spin. DFT starts from a learned potential's guess (PET-MAD or PET-OMat) where that lies near the starting structure, and from the starting structure too where the guess goes far. A few collinear magnetic orders are tried wherever a moment survives, and the relaxation keeps the starting symmetry unless such an order lowers it. All this is at 0 K, for perfectly ordered crystals, without zero-point energy, spin–orbit coupling or a Hubbard U. VASP gives the energies, forces and stresses, and our own optimiser moves the atoms and the cell, with the stress corrected for the finite cutoff."}, "structure": {"cell": {"a": 3.174, "c": 8.307}, "sites": [["Os", "2a", 0, 0, 0], ["Al", "4e", 0, 0, 0.3383]], "relaxed_in": "rev-vdW-DF2", "starting_structure": "a calculated one from the Materials Project", "before_relaxation": {"space_group": "I4/mmm", "cell": {"a": 3.155, "c": 8.303}, "sites": [["Os", "2a", 0, 0, 0], ["Al", "4e", 0, 0, 0.3387]]}}, "values": {"volume_Å3_per_atom": 13.95, "density_g_per_cm3": 9.69, "formation_energy_eV_per_atom": -0.544, "band_gap_eV": 0.28, "least_direct_gap_eV": 1.2, "magnetic_order": "none"}, "notes_on_the_results": {"notes": ["Relaxed OsAl₂: space group I4/mmm, 3 atoms in the primitive cell, 13.95 Å³ per atom, 9.69 g/cm³", "Neighbours: Os has 10 Al (8 at 2.62 and 2 at 2.81 Å) and 4 Os at 3.17 Å. Al has 5 Os (4 at 2.62 and 1 at 2.81 Å) and 5 Al (4 at 2.68 and 1 at 2.69 Å).", "Formation energy: −0.544 eV per atom, from hcp Os (space group P6_3/mmc) and fcc Al (space group Fm-3m).", "Magnetism: no moments survive from a start with parallel spins.", "Band gap (rev-vdW-DF2): 0.28 eV, indirect, from a point near k = (0.22, 0.22, 0) to a point near k = (0.32, 0.32, 1). The least direct gap is 1.20 eV, at a point near k = (0.5, 0.36, 0.48). Here k is in the reciprocal axes of the conventional cell."]}, "run_times": {"this_calculation": ["VASP, rev-vdW-DF2 single point, 2 runs (3 atoms): 13 s (128 k-points, spin-polarised, light settings) and 15 s (512 k-points) on 16 vCPUs.", "The learned potential PET-OMat, finite-difference Hessian to precondition DFT's relaxation, 2 runs (3 atoms): 9 to 10 s each on 4 vCPUs (AMD EPYC).", "VASP, rev-vdW-DF2 relaxation, 2 runs (3 atoms, 3 steps): 28 s (200 k-points) and 38 s (512 k-points) on 16 vCPUs.", "VASP, rev-vdW-DF2 single point with band energies (3 atoms, 512 k-points, bands at 392 k-points): 32 s on 16 vCPUs (AMD EPYC).", "Together these used 35 vCPU-minutes."]}}